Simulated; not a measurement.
{"formula": "Rb2Y2ZrSe6", "space_group": "C2/m", "property": "band gap", "method": {"name": "HSE06, without phonons or spin–orbit coupling, but for the values that name the coupling", "program": "dft", "known_error": "In our tests on 150 semiconductors to which it gave 1 to 4 eV, HSE06 missed the measured gap by 0.3 eV on average, and was up to about 1 eV too narrow in ionic ones."}, "notes": ["The change that spin–orbit coupling makes to the gap is from HSE06 made self-consistent with it.", "In our tests on 16 gaps under 4 eV, HSE06 with the coupling was 0.2 eV narrower than measured on average, and it can be 1 eV narrower in an ionic crystal.", "Coordinates of k are in the reciprocal axes of the conventional cell."], "structure": {"cell": {"a": 7.038, "b": 12.133, "c": 8.403, "beta": 106.74}, "sites": [["Rb", "4g", 0, 0.1707, 0], ["Y", "4h", 0, 0.3331, 0.5], ["Zr", "2c", 0, 0, 0.5], ["Se", "4i", 0.2519, 0, 0.3076], ["Se", "8j", 0.2266, 0.1584, 0.6935]], "relaxed_in": "r²SCAN+rVV10", "starting_structure": "a calculated one from the Alexandria database"}, "values": {"band_gap_eV": 2.23, "gap_type": "indirect", "valence_top_at": "Γ", "conduction_bottom_at": "zone-boundary point k = (0, 1, 0)", "least_direct_gap_eV": 2.76, "least_direct_gap_at": "zone-boundary point k = (0, 1, 0)", "band_gap_with_spin_orbit_eV": 2.08, "least_direct_gap_with_spin_orbit_eV": 2.63}, "ground_state": {"method": "r²SCAN+rVV10", "program": "dft", "energy_above_hull_meV_per_atom": 2, "band_gap_eV": 1.76, "magnetic_order": "none"}, "run_times": {"this_property": ["HSE06 single point with band energies, 2 runs (11 atoms, bands at 4 k-points): 19 s (12 k-points) and 36 s (30 k-points) on 16 vCPUs (Intel Xeon).", "r²SCAN+SOC single point with band energies (11 atoms, 3×3×3 k-mesh, with a search for the band edges over many further k-points): 13 s on 16 vCPUs (Intel Xeon).", "HSE06+SOC single point (11 atoms, 12 k-points): 2.0 min on 16 vCPUs (Intel Xeon).", "r²SCAN single point, 2 runs (11 atoms): 13 s (24 k-points) and 32 s (108 k-points) on 4 vCPUs (Intel Xeon).", "r²SCAN single point with band energies (11 atoms, 24 k-points, bands at 77 k-points): 12 s on 16 vCPUs (Intel Xeon).", "r²SCAN single point with band energies (11 atoms, 24 k-points, bands at 10 k-points): 13 s on 4 vCPUs (Intel Xeon).", "Together these used 57 vCPU-minutes."]}}